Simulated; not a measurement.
{"material": "amorphous SiO₂/largely crystalline HfO₂ with an oxide layer of 75% Cs and 25% Ga", "family": "dipole layers between amorphous silica and largely crystalline hafnia", "design": {"dopant": "Ga", "codopant": "Cs", "share": 75}, "added_cations_1e14_per_cm2": {"Cs": 5.44, "Ga": 1.81}, "method": "Learned potentials made this structure. NEP89 quenched the two films, and PET-MAD relaxed them, and then, with every mass set to 25 u, melted the middle of the stack at 5000 K, held it at 3200 K for 4.5 ps, cooled it to 1400 K in 9 ps and then to 100 K, and relaxed it. r²SCAN at 500 eV (PAW, Γ point, dipole correction) then relaxed it for up to 12 steps, towards 0.12 eV/Å. Atoms tagged 0 stayed where the potentials put them, and those tagged 2 moved as one body. The undoped stacks' and crystalline oxides' values were calculated beforehand in the DFT code, with the same PAW files. A threshold shift is the vacuum step of a blank, which is the same stack with a layer of HfO₂, less this stack's.", "check_against_measurements": "This method missed its check: for six elements, differences between mean shifts were 0.32 V off, where 0.25 was allowed and predicting no change gives 0.44. That supports a large change's direction, and not its size. The other quantities are unchecked. No measured shift was compared for Cs. No measured shift was compared for Ga.", "limits": "There is no silicon channel, gate metal or fixed charge, and the layer was put at the interface by hand. The potentials have no explicit long-range electrostatics. PET-MAD's energies favour large dipoles more than r²SCAN's do, so it probably exaggerates differences between layers. The slab's free faces can set its gap. The melt's height is fixed by an assumed volume for each oxide, which the added thickness mostly repeats.", "note": "This is one small glass. Its step scatters from glass to glass by 0.6 to 1.2 V, depending on the layer, so only the mean of many is a prediction. A state's shares are as the DFT code divides it among the atoms, and another division would give other shares.", "zero_of_the_shifts": "The blank only adds HfO₂ to HfO₂, which should shift nothing, yet its vacuum step lies 0.26 ± 0.05 V from that of the stack with no layer, for an unknown cause. So the zero of these shifts is unsure by about that much, and those from the blank were mostly more negative than the measured ones.", "threshold_shift_of_all_cells_V": {"mean": -1.679, "standard_error": 0.126, "cells": 123, "mean_from_the_stack_with_no_layer": -1.419}, "r2SCAN": {"vacuum_step_hafnia_less_silica_eV": 2.824, "slab_gap_eV": 0.762, "highest_filled_state_shares": {"O": 0.88, "Si": 0.0, "Hf": 0.01, "Cs": 0.1, "Ga": 0.02}, "lowest_empty_state_shares": {"O": 0.72, "Si": 0.26, "Hf": 0.0, "Cs": 0.02, "Ga": 0.0}, "threshold_shift_V": -4.519, "largest_force_left_eV_per_angstrom": 0.115, "dopants": {"Cs": {"effective_coordination_number": 3.76, "oxygen_bond_angstrom": 2.905, "share_of_its_oxygens_on_Si": 0.19, "share_of_its_oxygens_on_Hf": 0.75}, "Ga": {"effective_coordination_number": 4.32, "oxygen_bond_angstrom": 1.884, "share_of_its_oxygens_on_Si": 0.0, "share_of_its_oxygens_on_Hf": 0.89}}, "Si_O_Si_bridges": 48, "oxygens_on_one_Si": 0, "O_O_bonds": 0}, "structure_from_the_learned_potentials": {"cell_angstrom": [10.5, 10.5, 30.0], "elements": "O O O O O Si Si O O O O O O O Si O O Si O O O Si Si Si Si O O Si O O O Si O Si O O O O O O O Si O O O Si O Si O O Si Si O O Si O Si O O Si Si O O O Si O Si O O Si O Si O O O O Hf Hf O Hf Hf O O O O O O O O Hf O O Hf Hf O Hf O Hf Hf O O O Hf O Hf Hf O Hf O Hf O O O O Hf O Hf Hf O Hf O Hf O Hf O O O O O O O O O O O O O O O Hf Hf Hf O O Cs O Cs O Cs O O O Cs Cs O Cs Ga Ga", "tags": "00010000110000011110000101110100111110010010011010111110110100111001111021121221221111122221212221111121122211212212122211121112221211222121211211111111111111", "positions_angstrom": [[8.595, 2.858, 5.181], [7.49, 2.323, 7.491], [4.572, 2.184, 7.776], [4.352, 6.392, 12.06], [8.938, 7.068, 8.432], [7.246, 3.088, 6.082], [4.482, 1.883, 6.186], [7.182, 4.684, 6.365], [7.801, 3.071, 11.713], [4.922, 0.045, 9.347], [0.291, 10.341, 7.846], [3.583, 8.041, 5.729], [9.866, 8.601, 6.139], [5.073, 6.066, 6.293], [10.054, 2.414, 5.783], [9.961, 4.672, 11.557], [1.874, 5.524, 12.068], [4.889, 1.659, 9.232], [3.743, 2.17, 10.275], [5.875, 2.416, 5.502], [7.478, 7.368, 6.331], [3.532, 6.531, 6.333], [8.811, 2.454, 8.413], [4.482, 7.999, 11.762], [6.568, 6.095, 6.868], [8.8, 3.752, 9.351], [2.487, 10.081, 10.335], [3.913, 2.217, 11.876], [2.935, 6.519, 7.854], [3.408, 4.97, 9.97], [10.207, 0.818, 5.445], [3.209, 9.513, 6.317], [3.707, 3.761, 12.352], [10.172, 8.836, 11.638], [0.834, 9.75, 12.37], [2.886, 1.08, 12.503], [9.01, 1.152, 9.358], [2.65, 5.409, 5.519], [6.499, 6.269, 8.489], [6.291, 2.18, 9.856], [4.184, 0.282, 5.941], [2.167, 3.931, 6.06], [0.979, 5.714, 9.589], [8.343, 9.506, 7.958], [10.048, 2.59, 7.393], [7.671, 6.82, 9.467], [5.448, 1.865, 12.322], [9.527, 10.202, 8.855], [7.805, 5.708, 10.674], [0.786, 3.398, 5.357], [3.368, 5.168, 11.581], [2.372, 10.096, 11.948], [9.996, 9.383, 10.144], [4.25, 8.178, 10.16], [0.567, 5.807, 11.161], [2.064, 4.099, 7.695], [3.687, 9.498, 9.393], [3.369, 8.934, 12.518], [1.741, 9.798, 5.721], [8.559, 4.261, 10.841], [8.673, 8.107, 7.163], [3.147, 9.31, 7.919], [0.076, 7.282, 11.573], [5.926, 8.578, 12.263], [7.302, 9.136, 11.571], [3.262, 2.797, 5.656], [2.335, 5.307, 8.766], [7.35, 8.236, 10.21], [7.265, 0.27, 11.452], [6.783, 1.818, 11.356], [8.713, 8.894, 12.366], [0.245, 10.005, 6.255], [3.967, 2.714, 24.752], [7.552, 1.121, 19.04], [2.51, 6.098, 20.543], [1.526, 2.713, 24.813], [8.957, 0.968, 20.653], [2.675, 4.463, 24.387], [9.175, 7.962, 22.798], [2.954, 7.88, 17.328], [0.086, 6.212, 23.288], [9.216, 9.718, 24.749], [5.047, 6.263, 21.149], [5.064, 2.753, 21.212], [7.087, 8.284, 15.109], [5.041, 9.66, 20.955], [5.012, 4.397, 19.15], [9.215, 2.717, 24.751], [6.774, 2.715, 24.806], [2.674, 0.963, 24.386], [6.455, 0.965, 22.988], [4.333, 7.306, 16.019], [7.921, 4.464, 24.38], [3.799, 4.553, 20.74], [1.525, 9.711, 24.811], [0.088, 2.714, 23.282], [9.178, 0.971, 22.795], [1.004, 2.498, 19.163], [3.66, 1.015, 20.631], [4.468, 7.568, 18.921], [2.612, 2.962, 20.392], [5.036, 1.167, 19.179], [2.674, 7.962, 24.388], [2.145, 9.309, 16.407], [0.846, 6.41, 19.339], [5.336, 6.215, 23.278], [6.451, 4.465, 22.989], [7.922, 7.964, 24.38], [9.842, 7.671, 19.047], [6.394, 2.747, 19.622], [3.927, 0.965, 22.801], [1.223, 2.976, 17.345], [6.775, 6.215, 24.804], [3.968, 9.717, 24.758], [8.744, 7.948, 20.685], [3.926, 7.969, 22.802], [3.583, 7.996, 20.666], [7.924, 0.965, 24.378], [1.203, 0.964, 22.997], [0.09, 9.712, 23.282], [10.289, 6.239, 21.203], [9.006, 4.452, 20.677], [7.14, 8.03, 19.361], [5.337, 2.714, 23.279], [7.798, 2.714, 21.05], [1.943, 8.307, 19.275], [1.69, 6.326, 17.488], [1.201, 4.465, 23.001], [1.527, 6.212, 24.819], [3.97, 6.215, 24.755], [10.309, 9.665, 21.135], [6.775, 9.716, 24.806], [2.264, 0.806, 19.168], [2.595, 9.794, 21.156], [9.172, 4.471, 22.796], [3.923, 4.469, 22.798], [9.216, 6.214, 24.76], [10.334, 2.659, 21.101], [1.203, 7.959, 23.0], [6.323, 9.935, 19.32], [5.336, 9.716, 23.283], [6.332, 6.155, 19.263], [7.781, 6.113, 20.81], [6.452, 7.966, 22.99], [1.278, 1.09, 15.418], [6.657, 6.233, 17.307], [9.32, 4.722, 16.689], [10.487, 4.509, 19.245], [3.631, 4.354, 16.492], [7.604, 4.316, 19.067], [7.811, 9.822, 20.866], [5.932, 9.45, 17.454], [5.057, 10.393, 15.006], [6.817, 5.946, 13.978], [10.279, 0.804, 19.113], [9.246, 9.246, 16.777], [6.07, 7.813, 16.538], [1.169, 9.93, 19.875]]}, "structure_after_r2SCAN": {"cell_angstrom": [10.5, 10.5, 30.0], "elements": "O O O O O Si Si O O O O O O O Si O O Si O O O Si Si Si Si O O Si O O O Si O Si O O O O O O O Si O O O Si O Si O O Si Si O O Si O Si O O Si Si O O O Si O Si O O Si O Si O O O O Hf Hf O Hf Hf O O O O O O O O Hf O O Hf Hf O Hf O Hf Hf O O O Hf O Hf Hf O Hf O Hf O O O O Hf O Hf Hf O Hf O Hf O Hf O O O O O O O O O O O O O O O Hf Hf Hf O O Cs O Cs O Cs O O O Cs Cs O Cs Ga Ga", "tags": "00010000110000011110000101110100111110010010011010111110110100111001111021121221221111122221212221111121122211212212122211121112221211222121211211111111111111", "positions_angstrom": [[8.595, 2.858, 5.181], [7.49, 2.323, 7.491], [4.572, 2.184, 7.776], [4.37, 6.354, 12.04], [8.938, 7.068, 8.432], [7.246, 3.088, 6.082], [4.482, 1.883, 6.186], [7.182, 4.684, 6.365], [7.829, 3.029, 11.684], [4.926, 0.029, 9.31], [0.291, 10.341, 7.846], [3.583, 8.041, 5.729], [9.866, 8.601, 6.139], [5.073, 6.066, 6.293], [10.054, 2.414, 5.783], [9.98, 4.646, 11.519], [1.873, 5.555, 12.032], [4.886, 1.645, 9.242], [3.742, 2.143, 10.276], [5.875, 2.416, 5.502], [7.478, 7.368, 6.331], [3.532, 6.531, 6.333], [8.811, 2.454, 8.413], [4.489, 7.963, 11.775], [6.568, 6.095, 6.868], [8.801, 3.755, 9.332], [2.498, 10.056, 10.345], [3.902, 2.188, 11.889], [2.935, 6.519, 7.854], [3.4, 4.959, 9.957], [10.207, 0.818, 5.445], [3.209, 9.513, 6.317], [3.663, 3.733, 12.33], [10.161, 8.83, 11.637], [0.835, 9.713, 12.36], [2.893, 1.041, 12.5], [9.012, 1.152, 9.339], [2.65, 5.409, 5.519], [6.499, 6.269, 8.489], [6.296, 2.16, 9.847], [4.184, 0.282, 5.941], [2.167, 3.931, 6.06], [0.972, 5.711, 9.558], [8.343, 9.506, 7.958], [10.048, 2.59, 7.393], [7.672, 6.812, 9.487], [5.45, 1.868, 12.311], [9.527, 10.202, 8.855], [7.807, 5.678, 10.656], [0.786, 3.398, 5.357], [3.364, 5.148, 11.581], [2.377, 10.059, 11.97], [10.002, 9.392, 10.135], [4.264, 8.159, 10.158], [0.561, 5.806, 11.138], [2.064, 4.099, 7.695], [3.693, 9.481, 9.409], [3.346, 8.866, 12.508], [1.741, 9.798, 5.721], [8.564, 4.241, 10.842], [8.673, 8.107, 7.163], [3.147, 9.31, 7.919], [0.032, 7.271, 11.499], [5.917, 8.556, 12.273], [7.297, 9.11, 11.615], [3.262, 2.797, 5.656], [2.335, 5.307, 8.766], [7.357, 8.218, 10.229], [7.246, 0.243, 11.426], [6.78, 1.794, 11.357], [8.721, 8.904, 12.367], [0.245, 10.005, 6.255], [4.425, 2.69, 24.931], [8.001, 1.085, 19.216], [2.989, 6.076, 20.68], [1.984, 2.69, 24.992], [9.405, 0.935, 20.834], [3.133, 4.439, 24.566], [9.633, 7.939, 22.977], [3.41, 7.836, 17.532], [0.545, 6.188, 23.467], [9.674, 9.694, 24.928], [5.51, 6.255, 21.287], [5.512, 2.717, 21.374], [7.431, 8.076, 15.124], [5.495, 9.648, 21.12], [5.477, 4.38, 19.328], [9.673, 2.693, 24.93], [7.232, 2.691, 24.985], [3.132, 0.939, 24.565], [6.913, 0.942, 23.167], [4.786, 7.254, 16.198], [8.379, 4.441, 24.559], [4.263, 4.529, 20.933], [1.984, 9.687, 24.99], [0.546, 2.691, 23.462], [9.636, 0.947, 22.974], [1.441, 2.475, 19.361], [4.127, 0.985, 20.815], [4.922, 7.678, 19.065], [3.076, 2.966, 20.511], [5.484, 1.124, 19.334], [3.132, 7.938, 24.568], [2.741, 9.324, 16.562], [1.297, 6.379, 19.539], [5.794, 6.191, 23.457], [6.909, 4.442, 23.168], [8.38, 7.94, 24.56], [10.265, 7.607, 19.214], [6.855, 2.708, 19.808], [4.385, 0.942, 22.98], [1.66, 2.932, 17.513], [7.233, 6.192, 24.983], [4.426, 9.694, 24.937], [9.198, 7.915, 20.879], [4.384, 7.945, 22.98], [4.039, 7.996, 20.858], [8.382, 0.942, 24.557], [1.661, 0.94, 23.176], [0.548, 9.689, 23.461], [10.753, 6.219, 21.369], [9.469, 4.416, 20.86], [7.588, 7.988, 19.562], [5.795, 2.691, 23.458], [8.25, 2.685, 21.226], [2.371, 8.28, 19.449], [2.135, 6.294, 17.655], [1.659, 4.442, 23.18], [1.986, 6.188, 24.998], [4.428, 6.191, 24.934], [10.752, 9.632, 21.3], [7.233, 9.692, 24.985], [2.71, 0.781, 19.373], [3.048, 9.762, 21.351], [9.63, 4.447, 22.975], [4.382, 4.445, 22.978], [9.674, 6.19, 24.939], [10.789, 2.633, 21.252], [1.661, 7.935, 23.179], [6.782, 9.888, 19.49], [5.794, 9.692, 23.462], [6.819, 6.104, 19.472], [8.24, 6.071, 21.005], [6.91, 7.942, 23.168], [1.432, 0.986, 15.782], [7.132, 6.225, 17.487], [9.817, 4.854, 16.857], [10.948, 4.485, 19.416], [4.039, 4.231, 16.829], [8.069, 4.288, 19.239], [8.249, 9.798, 21.027], [6.582, 9.453, 17.531], [5.164, 10.275, 15.289], [6.69, 5.764, 14.343], [10.722, 0.781, 19.273], [9.569, 9.083, 16.984], [6.538, 7.783, 16.697], [1.624, 9.908, 20.069]]}, "run_times": ["melt and quench of 2 cells with the learned potential PET-MAD, 64 runs (158 atoms): 3,193 to 6,081 s each on 4 vCPUs (AMD EPYC).", "r²SCAN relaxation, 125 runs (158 atoms): 126 to 1,366 s each on 16 vCPUs (AMD EPYC, Intel Xeon).", "HSE06 single point, 4 runs (158 atoms): 643 to 978 s each on 16 vCPUs (AMD EPYC, Intel Xeon)."]}